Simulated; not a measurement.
{"formula": "GaAlTe3", "space_group": "Cc", "property": "point defect", "of": {"defect": "interstitial Te"}, "method": {"name": "HSE06 supercell at one k-point, with the atoms held where r²SCAN+rVV10 left them after a search in PBEsol, and corrected for its size", "program": "VASP 6.6.1, with our DFT code for the band gap and the permittivities, and pydefect 0.10.1 for the correction"}, "notes": ["Charges from +2 to −2 were calculated, in a supercell of 50 atoms whose images lie 11.7 Å apart. There, at one mean-value k-point, away from Γ, VASP relaxed 16 defect structures with PBEsol, and then, with r²SCAN+rVV10, the best at each charge that the defect held. A relaxation stops, often at its first step in the second functional, once it is predicted to gain under 4 meV more in the first or 8 meV in the second, and that gain is counted. One that runs out of steps may have up to 50 meV left. The size correction (after Kumagai and Oba) uses a static permittivity of 10.7 to 13.4 by axis.", "Each charge's spin was chosen at a k-point that splits degenerate levels, and in PBEsol unless another came close there, so a higher one may be the true one. Only its likeliest places were calculated, so a lower one may have been missed. Only the nearest neighbours are listed, so longer bonds may be left out.", "The remaining notes are on the crystal's structure and ground state.", "Without spin–orbit coupling, a narrow gap in r²SCAN+rVV10 of a compound of Sb, Te, Hg or Tl can be too wide as well as too narrow.", "With spin–orbit coupling a gap in r²SCAN+rVV10 is usually too narrow, so it needn't be nearer the real one than the gap without."], "caution": "Some of these results are doubtful; see the notes after them.", "structure": {"cell": {"a": 7.243, "b": 12.686, "c": 7.218, "beta": 108.55}, "sites": [["Ga", "4a", 0, 0.2505, 0], ["Al", "4a", 0.0284, 0.0866, 0.5042], ["Te", "4a", 0.3623, 0.4225, 0.6183], ["Te", "4a", 0.3894, 0.2375, 0.1119], ["Te", "4a", 0.3994, 0.083, 0.6456]], "relaxed_in": "r²SCAN+rVV10", "starting_structure": "a calculated one, made by putting other elements into a structure from the Materials Project or the Crystallography Open Database and relaxing it with the learned potential PET-OMat"}, "values": {"host_band_gap_eV": 1.4, "stable_charges": [2, 1, 0], "transition_levels": [{"charges": "+2/+1", "above_valence_band_eV": 0.23, "below_conduction_band_eV": 1.18}, {"charges": "+1/0", "above_valence_band_eV": 0.28, "below_conduction_band_eV": 1.12}]}, "ground_state": {"method": "r²SCAN+rVV10", "program": "our DFT code", "energy_above_hull_meV_per_atom": 2, "magnetic_order": "none"}, "notes_on_the_results": {"notes": ["VASP then ran HSE06 on five of the defect's structures and on the perfect cell, with the atoms held. Those are the states that were stable in r²SCAN or might become so, and the hybrid hasn't tested any other charge. The valence-band top is the perfect cell's highest level, moved by r²SCAN's step from its k-point to the true top, and the gap of 1.4 eV is HSE06's by our DFT code. These values leave out spin–orbit coupling, which narrows the ground state's gap by 0.15 eV.", "As the Fermi level rises through the gap, the defect's charge goes from +2 to +1, then 0. (+2/+1) lies 0.23 eV above the valence-band top and 1.18 eV below the conduction-band bottom. (+1/0) lies 0.28 eV above the valence-band top and 1.12 eV below the conduction-band bottom. No negative state was found to be stable in the gap (though the crossing (0/−1) lies only 0.26 eV inside the conduction band).", "Counting from the valence-band top, the study from r²SCAN+rVV10's energies, in the same gap, has (+2/+1) at 0.11 eV; (+1/0) at 0.33 eV.", "At a charge of 0, it has 2 Al at 2.85 to 3.18 Å and 2 Te at 2.88 to 2.93 Å, and one Te atom has moved 1.0 Å away from it. At a charge of +1, with one unpaired electron and 51% of the atoms' spin on one Te, it has 3 Te at 2.83 to 3.27 Å and 1 Al at 2.87 Å, and one Te atom has moved 1.2 Å away from it. At a charge of +2, it has 3 Te at 2.86 to 2.94 Å and 1 Al at 3.38 Å, and 2 Te atoms have moved 0.6 to 0.8 Å away from it.", "That near the valence-band top, and at so high a charge, (+2/+1) may not lie in the gap at all, given the error of the correction for the cell's size.", "The charge +1 is stable by only 0.03 eV, which is within this method's error, so it may not be stable at all."], "on_the_method": {"known_error": "This sort of defect wasn't checked systematically, but donors' levels deeper than 0.1 eV were 0.3 eV from measured ones on average, and anion vacancies' 0.5 eV."}}, "run_times": {"this_property": ["Our DFT code, r²SCAN single point, 2 runs (10 atoms): 13 s (36 k-points) and 28 s (5×5×5 k-mesh) on 4 vCPUs.", "Our DFT code, r²SCAN single point with band energies (10 atoms, 36 k-points, bands at 79 k-points): 13 s on 16 vCPUs (AMD EPYC).", "Our DFT code, r²SCAN single point with band energies, 3 runs (10 atoms, 36 k-points): from 18 s (bands at 10 k-points) to 29 s (bands at 45 k-points) on 4 vCPUs (AMD EPYC), summing to 69 s.", "Our DFT code, HSE06 single point with band energies (10 atoms, 60 k-points, bands at 4 k-points): 3.8 min on 16 vCPUs (Intel Xeon).", "Our DFT code, r²SCAN single point with band energies (10 atoms, 4×4×4 k-mesh, bands at 4 k-points): 19 s on 4 vCPUs (Intel Xeon).", "Our DFT code, r²SCAN DFPT Γ-point phonons, permittivity and Born charges with their ground state (10 atoms, 80 k-points, 7×7×7 k-mesh for the density and further k-points of its own for the field's response): 6.0 min on 16 vCPUs (Intel Xeon).", "pydefect, finite-size charge corrections, 19 runs: 2 to 3 s each on 4 vCPUs, summing to 46 s.", "Its runs, timed or not, include those on the perfect crystal, and the semilocal search for the defect's structures."]}}